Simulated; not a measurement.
{"formula": "GaSnF5", "space_group": "Immm", "property": "band gap", "method": {"name": "HSE06, without phonons or spin–orbit coupling, but for the values that name the coupling", "program": "dft"}, "notes": ["The change that spin–orbit coupling makes to the gap is from HSE06 made self-consistent with it.", "Coordinates of k are in the reciprocal axes of the conventional cell."], "caution": "The crystal's structure or ground state is in some doubt; see the notes after the results.", "values": {"band_gap_eV": 4.32, "gap_type": "indirect", "valence_top_at": "zone-boundary point k = (0.5, 0.5, 0)", "conduction_bottom_at": "zone-boundary point k = (0, 0.5, 0.5)", "least_direct_gap_eV": 5.36, "least_direct_gap_at": "zone-boundary point k = (0, 0.5, 0.5)", "band_gap_with_spin_orbit_eV": 4.29, "least_direct_gap_with_spin_orbit_eV": 5.33}, "structure": {"cell": {"a": 3.898, "b": 6.781, "c": 8.317}, "sites": [["Ga", "2a", 0, 0, 0], ["Sn", "2c", 0.5, 0.5, 0], ["F", "2b", 0, 0.5, 0.5], ["F", "4g", 0, 0.2814, 0], ["F", "4i", 0, 0, 0.2223]], "relaxed_in": "r²SCAN", "starting_structure": "a calculated one from the Alexandria database"}, "ground_state": {"method": "r²SCAN", "program": "dft", "energy_above_hull_meV_per_atom": 73, "band_gap_eV": 3.46, "band_gap_with_spin_orbit_eV": 3.43, "magnetic_order": "none"}, "notes_on_the_results": {"notes": ["The remaining notes are on the crystal's structure and ground state.", "Another structure of this formula, one from Alexandria in space group C2/c, lies 52 meV per atom below the crystal."], "on_the_method": {"known_error": "In our tests on ten ionic halides to which it gave 4 to 6 eV, HSE06 was 1.1 to 2.6 eV narrower than the measured band gap."}}, "run_times": {"this_property": ["HSE06 single point with band energies, 2 runs (7 atoms, 45 k-points): 8 s (bands at 7 k-points) and 9 s (bands at 2 k-points) on 16 vCPUs (AMD EPYC).", "HSE06+SOC single point with band energies (7 atoms, 45 k-points, bands at 2 k-points): 28 s on 16 vCPUs (AMD EPYC).", "Together these used 12 vCPU-minutes."]}}